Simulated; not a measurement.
{"formula": "Cd3As2", "space_group": "I4_1/acd", "property": "relaxed structure and ground state", "method": {"name": "optB86b-vdW", "program": "VASP 6.6.1", "in_general": "The crystal is relaxed with density functional theory in VASP, a plane-wave PAW code, using optB86b-vdW, a nonlocal van der Waals functional, with spin. DFT starts from a learned potential's guess (PET-MAD or PET-OMat) where that lies near the starting structure, and from the starting structure too where the guess goes far. A few collinear magnetic orders are tried wherever a moment survives, and the relaxation keeps the starting symmetry unless such an order lowers it. All this is at 0 K, for perfectly ordered crystals, without zero-point energy, spin–orbit coupling or a Hubbard U. VASP gives the energies, forces and stresses, and our own optimiser moves the atoms and the cell, with the stress corrected for the finite cutoff."}, "values": {"volume_Å3_per_atom": 25.91, "density_g_per_cm3": 6.24, "formation_energy_eV_per_atom": -0.053, "band_gap_eV": 0.0, "magnetic_order": "none"}, "structure": {"origin_choice": 2, "cell": {"a": 12.714, "c": 25.651}, "sites": [["Cd", "32g", 0.1092, 0.1359, 0.3235], ["Cd", "32g", 0.1178, 0.1059, 0.0623], ["Cd", "32g", 0.118, 0.1122, 0.6988], ["As", "16d", 0, 0.25, 0.2531], ["As", "16e", 0.2396, 0, 0.25], ["As", "32g", 0.0093, 0.006, 0.6271]], "relaxed_in": "optB86b-vdW", "starting_structure": "a measured one from the Crystallography Open Database", "before_relaxation": {"space_group": "I4_1/acd", "origin_choice": 2, "cell": {"a": 12.633, "c": 25.427}, "sites": [["Cd", "32g", 0.1078, 0.1383, 0.3225], ["Cd", "32g", 0.1188, 0.1061, 0.0625], ["Cd", "32g", 0.1196, 0.1105, 0.6975], ["As", "16d", 0, 0.25, 0.2507], ["As", "16e", 0.2392, 0, 0.25], ["As", "32g", 0.0079, 0.004, 0.6268]]}}, "measured": ["Measured at 100 K: a = 12.633 Å and c = 25.427 Å (Ali et al., Inorganic Chemistry, 2014; COD 4337945). The relaxed volume is 2.2% larger. In the measured cell, the relaxed fractional coordinates put every atom within 0.07 Å of its measured place."], "notes_on_the_results": {"notes": ["Relaxed Cd₃As₂: space group I4_1/acd, 80 atoms in the primitive cell, 25.91 Å³ per atom, 6.24 g/cm³", "Neighbours: Cd1 has 4 As (2 at 2.67, 1 at 2.70 and 1 at 3.05 Å) and 3 Cd (1 at 3.45, 1 at 3.51 and 1 at 3.53 Å) [CdAs₄ tetrahedron, uneven bonds, angles 100 to 119°]. Cd2 has 4 As at 2.62 to 2.97 Å and 5 Cd at 3.25 to 3.51 Å [CdAs₄ tetrahedron, uneven bonds, angles 100 to 124°]. Cd3 has 4 As at 2.65 to 3.00 Å and 2 Cd at 3.28 and 3.35 Å [CdAs₄ tetrahedron, uneven bonds, angles 96 to 118°]. As1 has 6 Cd (2 at 2.69, 2 at 2.70 and 2 at 2.90 Å). As2 has 6 Cd (2 at 2.62, 2 at 2.65 and 2 at 3.05 Å). As3 has 6 Cd at 2.64 to 3.00 Å.", "Formation energy: −0.053 eV per atom, from hcp Cd (space group P6_3/mmc) and grey As (space group R-3m).", "Magnetism: no moments. No lower state came from starting with parallel spins.", "Band gap (optB86b-vdW): none, or under 0.05 eV, as the valence and conduction bands touch or nearly do. They are at most 0.01 eV apart, and the search goes no further. The density of states at the Fermi level, averaged over about 0.1 eV, is under 0.02 per eV per atom."]}, "run_times": {"this_calculation": ["The learned potential PET-MAD, first guess at the structure, which DFT may not use (80 atoms): 16 s on 4 vCPUs (AMD EPYC).", "VASP, optB86b-vdW single point, 4 runs (80 atoms): from 34 min (4 k-points, spin-polarised, light settings) to 69 min (32 k-points) on 32 vCPUs (AMD EPYC), summing to 3.2 h.", "The learned potential PET-OMat, finite-difference Hessian to precondition DFT's relaxation (80 atoms): 14 s on 4 vCPUs (Intel Xeon).", "VASP, optB86b-vdW relaxation (80 atoms, 16 k-points, 3 steps): 1.9 h on 32 vCPUs (AMD EPYC).", "VASP, optB86b-vdW single point with band energies (80 atoms, 3×3×3 k-mesh, bands at 34 k-points): 2.8 h on 32 vCPUs (AMD EPYC).", "Together these used 253 vCPU-hours."]}}